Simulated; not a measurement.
{"formula": "Ca2LaSbN", "space_group": "P4/mmm", "property": "Mössbauer parameters", "of": {"nucleus": "121Sb"}, "method": {"name": "r²SCAN", "program": "dft", "known_error": "In our tests its isomer shifts missed 16 measured ones by 0.5 mm/s on average, and its quadrupole couplings missed 83 measured ones of various elements, three of them Sb's, by 10% in the median."}, "notes": ["The parameters are for atoms at rest. Velocities are for the γ ray of 37.13 keV. The coupling is eQVzz, for the ground level's tabulated quadrupole moment Q of −543 mb (Stone, IAEA, INDC(NDS)-0833, 2021).", "The isomer shift is against InSb, from the density at the nucleus by a straight line that is fitted to the measured shifts of 16 sites. In our tests that line put InSb itself at +0.47 mm/s, and not at zero. How well it ranks similar crystals hasn't been tested.", "Spin–orbit coupling is left out, which can move the gradients at and beside Sb. In our tests it moved some heavy elements' by next to nothing, and Bi's in Bi₂Se₃ by over half."], "values": {"sites": {"Sb": {"isomer_shift_mm_per_s": 1.73, "quadrupole_coupling_mm_per_s": -2.69, "Vzz_1e21_V_per_m2": 6.14, "asymmetry": 0, "Vzz_axis": "along c"}}}, "structure": {"cell": {"a": 4.901, "c": 5.013}, "sites": [["Ca", "2e", 0, 0.5, 0.5], ["La", "1a", 0, 0, 0], ["Sb", "1c", 0.5, 0.5, 0], ["N", "1b", 0, 0, 0.5]], "relaxed_in": "r²SCAN", "starting_structure": "a calculated one from the Alexandria database"}, "ground_state": {"method": "r²SCAN", "program": "dft", "energy_above_hull_meV_per_atom": 58, "magnetic_order": "none"}, "notes_on_the_results": {"notes": ["By Löwdin's projections, Sb's valence shell holds 1.54 s and 4.01 p electrons, of which the p orbital along the axis of Vzz holds 1.36 electrons, and the two across it 1.33 each on average. These counts move charge from anions to cations, so they compare only between sites with like neighbours, and to about 0.03 electron. In our tests an imbalance of under 0.2 electron followed the gradient poorly. In a few test crystals an s electron was worth about −19 mm/s of shift, and a p electron +1."]}, "run_times": {"this_property": ["r²SCAN single point with electric field gradients, 2 runs (5 atoms): 21 s (1,458 k-points) and 34 s (3,168 k-points) on 4 vCPUs (AMD EPYC).", "r²SCAN single point (5 atoms, 686 k-points): 9 s on 4 vCPUs (AMD EPYC).", "Together these used 4.3 vCPU-minutes."]}}